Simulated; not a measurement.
{"formula": "Sr3CaAg2", "space_group": "C2/m", "property": "Bader charges", "method": {"name": "r²SCAN, with Bader's analysis of the density", "program": "our DFT code", "known_error": "In our tests on over 100 crystals, our DFT code's and VASP's mean charges of an element differed by 0.01 e in the median, and by about 0.3 e at most, in perchlorates, where our DFT code's match a calculation with all the electrons."}, "notes": ["Sites are numbered by element in the order of the structure's list, and are given only where an element's atoms differ by 0.05 e or more.", "A Bader charge is not an oxidation state: in a salt it's usually smaller, and in an alloy it also counts how the atoms share the space.", "Our own script averages the atoms' charges, and gives any maximum of the density on a bond between two like atoms of a non-metal or metalloid to those atoms.", "Electrons between the atoms, as in an electride, count as an atom's unless the density has a maximum there."], "values": {"mean_charges_e": {"Sr": 0.85, "Ca": 0.89, "Ag": -1.72}, "charges_of_unlike_sites_e": {"Sr1": 0.6, "Sr2": 0.92, "Sr3": 1.04, "Ag1": -1.82, "Ag2": -1.62}, "mean_basin_volumes_Å3": {"Sr": 36.2, "Ca": 30.1, "Ag": 47.1}}, "structure": {"cell": {"a": 18.647, "b": 4.574, "c": 12.935, "beta": 122.34}, "sites": [["Sr", "4i", 0.085, 0, 0.4327], ["Sr", "4i", 0.0848, 0, 0.9461], ["Sr", "4i", 0.3415, 0, 0.2553], ["Ca", "4i", 0.3351, 0, 0.7457], ["Ag", "4i", 0.2665, 0, 0.4487], ["Ag", "4i", 0.2678, 0, 0.9492]], "relaxed_in": "r²SCAN", "starting_structure": "a calculated one from the Alexandria database"}, "ground_state": {"method": "r²SCAN", "program": "our DFT code", "energy_above_hull_meV_per_atom": 16, "magnetic_order": "none"}, "run_times": {"this_property": ["Our DFT code, r²SCAN single point with Bader charges (12 atoms, 216 k-points): 23 s on 16 vCPUs (AMD EPYC)."]}}